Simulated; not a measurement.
{"formula": "NaHgAuS2", "space_group": "Pccm", "property": "orbital make-up of the electronic states", "method": {"name": "r²SCAN+rVV10, with Löwdin's projections of the states", "program": "our DFT code", "known_error": "In our tests on 61 crystals, our DFT code and VASP agreed within 0.05 eV on a centre and 1 point on a share nine times in ten, but another choice of orbitals often changes a share by 10 to 60% of itself, and typically moves a centre by 0.1 eV, or by 0.3 for an early metal's d and 0.7 for a metal's p."}, "notes": ["Our DFT code projects the states on free atoms' orbitals, made orthogonal by Löwdin's method, and our own script averages over energy, so counts and shares are approximate.", "A shell's centre is the mean energy of the middle 80% of its filled states, over all its element's atoms, and its marks are the means around their 10% and 90% points. Its count includes its share of the bonds, so a formally empty shell has one too.", "Energies are from the valence-band top, and states are counted down to −12 eV, or −17 for Hg 5d and S 3p. A shell may have gaps between its marks, so its centre is a mean and needn't be a level. Weight in a distant band can pull a mark far out, and the centre too.", "The shares of the highest filled and the lowest empty state are means over any states that are degenerate with them. Those within 0.3 eV can differ, since a flatter band nearby can outweigh that state.", "These states are calculated without spin–orbit coupling, which would split Au 5d and Hg 5d.", "The remaining notes are on the crystal's structure and ground state.", "The gap in r²SCAN+rVV10 is typically 20 to 30% too narrow, by our tests."], "caution": "Some of these results are doubtful; see the notes after them.", "values": {"filled_shells": {"Hg 5d": {"electrons_per_atom": 10.0, "centre_eV": -6.31, "lower_mark_eV": -6.7, "upper_mark_eV": -4.7}, "Au 5d": {"electrons_per_atom": 9.5, "centre_eV": -3.31, "lower_mark_eV": -4.8, "upper_mark_eV": -1.7}, "S 3p": {"electrons_per_atom": 4.9, "centre_eV": -2.5, "lower_mark_eV": -5.8, "upper_mark_eV": -0.6}}, "shares_within_0.3_eV_of_the_valence_band_top_percent": {"S 3p": 72, "Au 5d": 17, "Hg 5d": 6, "the rest": 5}, "shares_within_0.3_eV_of_the_conduction_band_bottom_percent": {"S 3p": 23, "Au 5d": 4, "the rest": 73}, "shares_of_the_highest_filled_state_percent": {"S 3p": 73, "Au 5d": 18, "Hg 5d": 6, "the rest": 4}, "shares_of_the_lowest_empty_state_percent": {"S 3p": 13, "the rest": 87}}, "structure": {"cell": {"a": 5.167, "b": 6.275, "c": 7.188}, "sites": [["Na", "2e", 0, 0, 0.25], ["Hg", "2h", 0.5, 0.5, 0.25], ["Au", "2d", 0.5, 0, 0], ["S", "4q", 0.2321, 0.2944, 0]], "relaxed_in": "r²SCAN+rVV10", "starting_structure": "a calculated one from the Alexandria database"}, "ground_state": {"method": "r²SCAN+rVV10", "program": "our DFT code", "energy_above_hull_meV_per_atom": 51, "magnetic_order": "none"}, "notes_on_the_results": {"notes": ["The rest of the states lies in shells that aren't named, such as most elements' outer s, or in no orbital, as between the atoms. At the conduction-band bottom it is so large that the named shells are a poor description. Most metals' empty p shells aren't projected on, so their neighbours' counts and shares take in part of that weight."]}, "run_times": {"this_property": ["Our DFT code, r²SCAN+rVV10 single point with density of states (10 atoms, 80 k-points, 792-point k-mesh for the density of states): 23 s on 16 vCPUs (Intel Xeon)."]}}